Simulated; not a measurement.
{"formula": "NiPd6Pt2", "space_group": "C2/m", "property": "electric field gradients and quadrupole couplings", "method": {"name": "r²SCAN", "program": "dft", "known_error": "In our tests on 74 crystals, none a known magnet or with a U, 83 quadrupole couplings lay typically 10% from the measured ones, but small ones can be far off, and in four salts with nearly degenerate d orbitals Fe's Mössbauer splittings were mostly 1.6 to 3 times too large."}, "notes": ["Spin–orbit coupling is left out, which can move the gradients at and beside Pt. In our tests it moved some heavy elements' by next to nothing, and Bi's in Bi₂Se₃ by over half.", "The gradients are those of the magnetic state, whose order, uneven filling of the orbitals or slight distortion can give a site a gradient or an asymmetry that the structure's symmetry forbids.", "The remaining notes are on the crystal's structure and ground state.", "r²SCAN can give a metal moments that are too large, or that the real one lacks, and can choose the wrong order."], "caution": "Some of these results are doubtful; see the notes after them.", "values": {"sites": null}, "structure": {"cell": {"a": 11.621, "b": 3.897, "c": 6.131, "beta": 108.1}, "sites": [["Ni", "2a", 0, 0, 0], ["Pd", "4i", 0.1097, 0, 0.6768], ["Pd", "4i", 0.2206, 0, 0.3317], ["Pd", "4i", 0.3375, 0, 0.9977], ["Pt", "4i", 0.446, 0, 0.6702]], "relaxed_in": "r²SCAN", "starting_structure": "a calculated one from the Alexandria database"}, "ground_state": {"method": "r²SCAN", "program": "dft", "energy_above_hull_meV_per_atom": 24, "magnetic_order": "ferromagnetic"}, "notes_on_the_results": {"notes": ["The gradients are for atoms at rest. Vzz is the tensor's principal value of largest size, in 10²¹ V/m², and η its asymmetry. A site's number counts its element's sites in the structure's order. None is given as a value, since a gradient at Pt didn't settle.", "The gradient at Pt didn't settle, since its Vzz of about −1.45 changes by 1.87 on a coarser mesh of k-points.", "Vzz at other sites: Ni +2.07, Pd1 −1.39 (with η = 0.98, so of unsure sign), Pd2 −0.35 (with η = 0.84, so of unsure sign), Pd3 +1.49. Vzz at Ni and Pd is unsure, since it changes much with the k-points.", "At another element's site that isn't called unsure, a coarser mesh of k-points may change the gradient by up to a quarter, or by 0.04 × 10²¹ V/m² where it is small."]}, "run_times": {"this_property": ["r²SCAN single point with electric field gradients, 2 runs (9 atoms, spin-polarised, 800 eV cutoff): 12 min (1,617 k-points) and 27 min (3,240 k-points) on 16 vCPUs (AMD EPYC)."]}}